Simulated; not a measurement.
{"series": "On amorphous HfF₄, a reagent hands one CH₃ to one Hf atom, and leaves with one of the surface's halogen atoms", "what_changes": "the reagent", "about": "These values are gathered from the members' own records, and the series may have further members that aren't given here. A pair of members is compared in the methods that have both. The methods disagree on it if two put it in opposite orders, each by more than any stated margin, and it's otherwise too close to tell if one is within that margin. Signs are counted likewise. A percentage is null where the mean size is within the margin. Agreement between methods doesn't show that they're right.", "quantities": [{"quantity": "the barrier from the lowest earlier minimum on the surface to the saddle, in eV", "methods_and_checks": ["A model of a step in thermal atomic layer etching. Materials and reagents are varied systematically, so this pair needn't be a known or workable etch. A star marks what is bound to the surface. Each gas is the one written molecule, though some would condense or form dimers, as those of Al and Ga do strongly. Plane-wave PAW DFT on slabs in the DFT code, with no zero-point terms. A learned potential proposed the structures, r²SCAN+rVV10 converged them, and any other method is a single point on those. This sort missed our check against the temperatures at which chlorosilanes begin to exchange Cl for F on fluoride powders, which tests only an order. Over 14 cases, the path's highest point over the free reagent in r²SCAN+rVV10 put 16 of 22 like pairs (73%) in the measured order, where the mark was 75% and chance gives 50%. No other reagent or sort of surface was tested. Si(CH₃)₄, which doesn't react, lay above SiCl₄ on 5 of the 5 fluorides that have both values, where the mark was 5 of 6. No single step's measured barrier was found. RPBE has no dispersion term, so can put a state that dispersion binds, as it does a large adsorbed molecule, far too high. The methods' agreement is therefore also counted without it. A search with twice the effort and another seed led DFT to a highest saddle or a product over 0.1 eV lower in 8 of 28 repeated cases (by up to 1.19 eV), and to another sort of outcome in 3. On bare oxides alone, it found a lower one in 4 of 7. "], "members": [{"member": "Al(CH₃)₃", "note": "F* + Al(CH₃)₃ → CH₃* + AlF(CH₃)₂. Al goes to a terminal F of the same Hf atom. The Al–F bond is already made at the path's start, and its forming may have a barrier. In r²SCAN+rVV10 this path's own products lie 1.7 eV above the saddle. Its own record lists a doubt.", "r²SCAN+rVV10": 0.04, "HSE06-D3(BJ)": 0.04, "rev-vdW-DF2": 0.03, "RPBE": 0.06, "ωB97M-V": -0.01}, {"member": "AlCl(CH₃)₂", "note": "No reliable value was found."}, {"member": "B(CH₃)₃", "note": "F* + B(CH₃)₃ → CH₃* + BF(CH₃)₂. B goes to a terminal F of the same Hf atom. In r²SCAN+rVV10 this path's own products lie 0.6 eV above the saddle. Its own record lists a doubt.", "r²SCAN+rVV10": 0.56, "HSE06-D3(BJ)": 0.69, "rev-vdW-DF2": 0.73, "RPBE": 1.15, "ωB97M-V": 0.58}, {"member": "Ga(CH₃)₃", "note": "F* + Ga(CH₃)₃ → CH₃* + GaF(CH₃)₂. Ga goes to a terminal F of the same Hf atom. The Ga–F bond is already made at the path's start, and its forming may have a barrier. In r²SCAN+rVV10 this path's own products lie 1.9 eV above the saddle. Its own record lists a doubt.", "r²SCAN+rVV10": 0.06, "HSE06-D3(BJ)": 0.05, "rev-vdW-DF2": 0.04, "RPBE": 0.03, "ωB97M-V": 0.02}, {"member": "In(CH₃)₃", "note": "F* + In(CH₃)₃ → CH₃* + InF(CH₃)₂. In goes to a terminal F of the same Hf atom. A path with no barrier was found."}, {"member": "Si(CH₃)₄", "note": "F* + Si(CH₃)₄ → CH₃* + SiF(CH₃)₃. Si goes to a terminal F of the same Hf atom. Its own record lists a doubt. It counts from the gas bound at another site.", "r²SCAN+rVV10": 1.32, "HSE06-D3(BJ)": 1.39, "rev-vdW-DF2": 1.31, "RPBE": 1.63, "ωB97M-V": 1.33}, {"member": "Zn(CH₃)₂", "note": "F* + Zn(CH₃)₂ → CH₃* + ZnF(CH₃). Zn goes to a terminal F of the same Hf atom. In r²SCAN+rVV10 this path's own products lie 1.7 eV above the saddle. Its own record lists a doubt.", "r²SCAN+rVV10": 0.1, "HSE06-D3(BJ)": 0.1, "rev-vdW-DF2": 0.1, "RPBE": 0.16, "ωB97M-V": 0.07}], "agreement": {"margin": 0.03, "all methods but RPBE": {"on_each_member's_sign": {"agree": 3, "disagree": 0, "too_close_to_tell": 2}, "on_each_pair's_order": {"agree": 9, "disagree": 0, "too_close_to_tell": 1}}, "all methods": {"on_each_member's_sign": {"agree": 3, "disagree": 0, "too_close_to_tell": 2}, "on_each_pair's_order": {"agree": 9, "disagree": 0, "too_close_to_tell": 1}}, "HSE06-D3(BJ) against r²SCAN+rVV10": {"on_each_member's_sign": {"agree": 5, "disagree": 0}, "on_each_pair's_order": {"agree": 9, "disagree": 0, "too_close_to_tell": 1}, "mean_difference": 0.038, "mean_absolute_difference_as_percent_of_the_mean_size": 10.1, "mean_absolute_difference_in_changes_between_members_as_percent_of_their_mean_size": 11.4}, "rev-vdW-DF2 against r²SCAN+rVV10": {"on_each_member's_sign": {"agree": 4, "disagree": 0, "too_close_to_tell": 1}, "on_each_pair's_order": {"agree": 9, "disagree": 0, "too_close_to_tell": 1}, "mean_difference": 0.026, "mean_absolute_difference_as_percent_of_the_mean_size": 10.1, "mean_absolute_difference_in_changes_between_members_as_percent_of_their_mean_size": 12.7}, "ωB97M-V against r²SCAN+rVV10": {"on_each_member's_sign": {"agree": 3, "disagree": 0, "too_close_to_tell": 2}, "on_each_pair's_order": {"agree": 9, "disagree": 0, "too_close_to_tell": 1}, "mean_difference": -0.018, "mean_absolute_difference_as_percent_of_the_mean_size": 7.2, "mean_absolute_difference_in_changes_between_members_as_percent_of_their_mean_size": 6.2}, "RPBE against r²SCAN+rVV10": {"on_each_member's_sign": {"agree": 4, "disagree": 0, "too_close_to_tell": 1}, "on_each_pair's_order": {"agree": 9, "disagree": 0, "too_close_to_tell": 1}, "mean_difference": 0.19, "mean_absolute_difference_as_percent_of_the_mean_size": 48.6, "mean_absolute_difference_in_changes_between_members_as_percent_of_their_mean_size": 50.0}}}, {"quantity": "the largest rise on the whole way from the reactants to the products, any desorption included, in eV", "methods_and_checks": ["A model of a step in thermal atomic layer etching. Materials and reagents are varied systematically, so this pair needn't be a known or workable etch. A star marks what is bound to the surface. Each gas is the one written molecule, though some would condense or form dimers, as those of Al and Ga do strongly. Plane-wave PAW DFT on slabs in the DFT code, with no zero-point terms. A learned potential proposed the structures, r²SCAN+rVV10 converged them, and any other method is a single point on those. This sort missed our check against the temperatures at which chlorosilanes begin to exchange Cl for F on fluoride powders, which tests only an order. Over 14 cases, the path's highest point over the free reagent in r²SCAN+rVV10 put 16 of 22 like pairs (73%) in the measured order, where the mark was 75% and chance gives 50%. No other reagent or sort of surface was tested. Si(CH₃)₄, which doesn't react, lay above SiCl₄ on 5 of the 5 fluorides that have both values, where the mark was 5 of 6. No single step's measured barrier was found. RPBE has no dispersion term, so can put a state that dispersion binds, as it does a large adsorbed molecule, far too high. The methods' agreement is therefore also counted without it. A search with twice the effort and another seed led DFT to a highest saddle or a product over 0.1 eV lower in 8 of 28 repeated cases (by up to 1.19 eV), and to another sort of outcome in 3. On bare oxides alone, it found a lower one in 4 of 7. "]}, {"quantity": "the saddle's energy from the gas, in eV", "methods_and_checks": ["A model of a step in thermal atomic layer etching. Materials and reagents are varied systematically, so this pair needn't be a known or workable etch. A star marks what is bound to the surface. Each gas is the one written molecule, though some would condense or form dimers, as those of Al and Ga do strongly. Plane-wave PAW DFT on slabs in the DFT code, with no zero-point terms. A learned potential proposed the structures, r²SCAN+rVV10 converged them, and any other method is a single point on those. This sort missed our check against the temperatures at which chlorosilanes begin to exchange Cl for F on fluoride powders, which tests only an order. Over 14 cases, the path's highest point over the free reagent in r²SCAN+rVV10 put 16 of 22 like pairs (73%) in the measured order, where the mark was 75% and chance gives 50%. No other reagent or sort of surface was tested. Si(CH₃)₄, which doesn't react, lay above SiCl₄ on 5 of the 5 fluorides that have both values, where the mark was 5 of 6. No single step's measured barrier was found. RPBE has no dispersion term, so can put a state that dispersion binds, as it does a large adsorbed molecule, far too high. The methods' agreement is therefore also counted without it. A search with twice the effort and another seed led DFT to a highest saddle or a product over 0.1 eV lower in 8 of 28 repeated cases (by up to 1.19 eV), and to another sort of outcome in 3. On bare oxides alone, it found a lower one in 4 of 7. "]}, {"quantity": "the adsorption energy, in eV", "methods_and_checks": ["A model of a step in thermal atomic layer etching. Materials and reagents are varied systematically, so this pair needn't be a known or workable etch. A star marks what is bound to the surface. Each gas is the one written molecule, though some would condense or form dimers, as those of Al and Ga do strongly. Plane-wave PAW DFT on slabs in the DFT code, with no zero-point terms. A learned potential proposed the structures, r²SCAN+rVV10 converged them, and any other method is a single point on those. This sort missed our check against the temperatures at which chlorosilanes begin to exchange Cl for F on fluoride powders, which tests only an order. Over 14 cases, the path's highest point over the free reagent in r²SCAN+rVV10 put 16 of 22 like pairs (73%) in the measured order, where the mark was 75% and chance gives 50%. No other reagent or sort of surface was tested. Si(CH₃)₄, which doesn't react, lay above SiCl₄ on 5 of the 5 fluorides that have both values, where the mark was 5 of 6. No single step's measured barrier was found. RPBE has no dispersion term, so can put a state that dispersion binds, as it does a large adsorbed molecule, far too high. The methods' agreement is therefore also counted without it. A search with twice the effort and another seed led DFT to a highest saddle or a product over 0.1 eV lower in 8 of 28 repeated cases (by up to 1.19 eV), and to another sort of outcome in 3. On bare oxides alone, it found a lower one in 4 of 7. "], "members": [{"member": "Al(CH₃)₃", "note": "F* + Al(CH₃)₃ → CH₃* + AlF(CH₃)₂. The gas is bound as an adduct, by its Al to the surface's F. Its own record lists a doubt.", "r²SCAN+rVV10": -1.49, "HSE06-D3(BJ)": -1.44, "rev-vdW-DF2": -1.19, "RPBE": -0.32, "ωB97M-V": -1.44}, {"member": "AlCl(CH₃)₂", "note": "F* + AlCl(CH₃)₂ → CH₃* + AlFCl(CH₃). The gas is bound as an adduct, by its Al to the surface's F. A ligand has all but passed to the surface. Its own record lists a doubt.", "r²SCAN+rVV10": -1.83, "HSE06-D3(BJ)": -1.8, "rev-vdW-DF2": -1.55, "RPBE": -0.67, "ωB97M-V": -1.83}, {"member": "B(CH₃)₃", "note": "F* + B(CH₃)₃ → CH₃* + BF(CH₃)₂. Its own record lists a doubt.", "r²SCAN+rVV10": -0.44, "HSE06-D3(BJ)": -0.45, "rev-vdW-DF2": -0.38, "RPBE": 0.13, "ωB97M-V": -0.42}, {"member": "Ga(CH₃)₃", "note": "F* + Ga(CH₃)₃ → CH₃* + GaF(CH₃)₂. The gas is bound as an adduct, by its Ga to the surface's F. Its own record lists a doubt.", "r²SCAN+rVV10": -0.97, "HSE06-D3(BJ)": -0.9, "rev-vdW-DF2": -0.69, "RPBE": 0.21, "ωB97M-V": -0.9}, {"member": "In(CH₃)₃", "note": "F* + In(CH₃)₃ → CH₃* + InF(CH₃)₂. The gas is bound as an adduct, by its In to the surface's F. Its own record lists a doubt.", "r²SCAN+rVV10": -1.27, "HSE06-D3(BJ)": -1.15, "rev-vdW-DF2": -0.96, "RPBE": 0.01, "ωB97M-V": -1.16}, {"member": "Si(CH₃)₄", "note": "F* + Si(CH₃)₄ → CH₃* + SiF(CH₃)₃. Its own record lists a doubt.", "r²SCAN+rVV10": -0.53, "HSE06-D3(BJ)": -0.54, "rev-vdW-DF2": -0.38, "RPBE": 0.34, "ωB97M-V": -0.53}, {"member": "Zn(CH₃)₂", "note": "F* + Zn(CH₃)₂ → CH₃* + ZnF(CH₃). The gas is bound as an adduct, by its Zn to the surface's F. Its own record lists a doubt.", "r²SCAN+rVV10": -0.71, "HSE06-D3(BJ)": -0.63, "rev-vdW-DF2": -0.36, "RPBE": 0.52, "ωB97M-V": -0.62}], "agreement": {"margin": 0.03, "all methods but RPBE": {"on_each_member's_sign": {"agree": 7, "disagree": 0}, "on_each_pair's_order": {"agree": 18, "disagree": 0, "too_close_to_tell": 3}}, "all methods": {"on_each_member's_sign": {"agree": 2, "disagree": 4, "too_close_to_tell": 1}, "on_each_pair's_order": {"agree": 17, "disagree": 4}}, "HSE06-D3(BJ) against r²SCAN+rVV10": {"on_each_member's_sign": {"agree": 7, "disagree": 0}, "on_each_pair's_order": {"agree": 21, "disagree": 0}, "mean_difference": 0.0471, "mean_absolute_difference_as_percent_of_the_mean_size": 5.1, "mean_absolute_difference_in_changes_between_members_as_percent_of_their_mean_size": 9.2}, "rev-vdW-DF2 against r²SCAN+rVV10": {"on_each_member's_sign": {"agree": 7, "disagree": 0}, "on_each_pair's_order": {"agree": 18, "disagree": 0, "too_close_to_tell": 3}, "mean_difference": 0.247, "mean_absolute_difference_as_percent_of_the_mean_size": 23.9, "mean_absolute_difference_in_changes_between_members_as_percent_of_their_mean_size": 18.2}, "ωB97M-V against r²SCAN+rVV10": {"on_each_member's_sign": {"agree": 7, "disagree": 0}, "on_each_pair's_order": {"agree": 21, "disagree": 0}, "mean_difference": 0.0486, "mean_absolute_difference_as_percent_of_the_mean_size": 4.7, "mean_absolute_difference_in_changes_between_members_as_percent_of_their_mean_size": 8.4}, "RPBE against r²SCAN+rVV10": {"on_each_member's_sign": {"agree": 2, "disagree": 4, "too_close_to_tell": 1}, "on_each_pair's_order": {"agree": 17, "disagree": 4}, "mean_difference": 1.07, "mean_absolute_difference_as_percent_of_the_mean_size": 103.0, "mean_absolute_difference_in_changes_between_members_as_percent_of_their_mean_size": 43.2}}}, {"quantity": "the reaction energy, in eV", "methods_and_checks": ["A model of a step in thermal atomic layer etching. Materials and reagents are varied systematically, so this pair needn't be a known or workable etch. A star marks what is bound to the surface. Each gas is the one written molecule, though some would condense or form dimers, as those of Al and Ga do strongly. Plane-wave PAW DFT on slabs in the DFT code, with no zero-point terms. A learned potential proposed the structures, r²SCAN+rVV10 converged them, and any other method is a single point on those. This sort missed our check against the temperatures at which chlorosilanes begin to exchange Cl for F on fluoride powders, which tests only an order. Over 14 cases, the path's highest point over the free reagent in r²SCAN+rVV10 put 16 of 22 like pairs (73%) in the measured order, where the mark was 75% and chance gives 50%. No other reagent or sort of surface was tested. Si(CH₃)₄, which doesn't react, lay above SiCl₄ on 5 of the 5 fluorides that have both values, where the mark was 5 of 6. No single step's measured barrier was found. RPBE has no dispersion term, so can put a state that dispersion binds, as it does a large adsorbed molecule, far too high. The methods' agreement is therefore also counted without it. A search with twice the effort and another seed led DFT to a highest saddle or a product over 0.1 eV lower in 8 of 28 repeated cases (by up to 1.19 eV), and to another sort of outcome in 3. On bare oxides alone, it found a lower one in 4 of 7. "], "members": [{"member": "Al(CH₃)₃", "note": "F* + Al(CH₃)₃ → CH₃* + AlF(CH₃)₂. Its own record lists a doubt.", "r²SCAN+rVV10": 0.22, "HSE06-D3(BJ)": 0.15, "rev-vdW-DF2": 0.16, "RPBE": 0.15, "ωB97M-V": 0.19}, {"member": "AlCl(CH₃)₂", "note": "F* + AlCl(CH₃)₂ → CH₃* + AlFCl(CH₃). Its own record lists a doubt.", "r²SCAN+rVV10": 0.38, "HSE06-D3(BJ)": 0.31, "rev-vdW-DF2": 0.32, "RPBE": 0.3, "ωB97M-V": 0.35}, {"member": "B(CH₃)₃", "note": "F* + B(CH₃)₃ → CH₃* + BF(CH₃)₂. Its own record lists a doubt.", "r²SCAN+rVV10": 0.76, "HSE06-D3(BJ)": 0.7, "rev-vdW-DF2": 0.76, "RPBE": 0.85, "ωB97M-V": 0.7}, {"member": "Ga(CH₃)₃", "note": "F* + Ga(CH₃)₃ → CH₃* + GaF(CH₃)₂. Its own record lists a doubt.", "r²SCAN+rVV10": 0.98, "HSE06-D3(BJ)": 0.91, "rev-vdW-DF2": 0.89, "RPBE": 0.84, "ωB97M-V": 0.98}, {"member": "In(CH₃)₃", "note": "F* + In(CH₃)₃ → CH₃* + InF(CH₃)₂. Its own record lists a doubt.", "r²SCAN+rVV10": 0.98, "HSE06-D3(BJ)": 1.0, "rev-vdW-DF2": 0.97, "RPBE": 1.06, "ωB97M-V": 1.02}, {"member": "Si(CH₃)₄", "note": "F* + Si(CH₃)₄ → CH₃* + SiF(CH₃)₃. Its own record lists a doubt.", "r²SCAN+rVV10": 0.67, "HSE06-D3(BJ)": 0.66, "rev-vdW-DF2": 0.71, "RPBE": 0.82, "ωB97M-V": 0.63}, {"member": "Zn(CH₃)₂", "note": "F* + Zn(CH₃)₂ → CH₃* + ZnF(CH₃). Its own record lists a doubt.", "r²SCAN+rVV10": 1.21, "HSE06-D3(BJ)": 1.11, "rev-vdW-DF2": 1.12, "RPBE": 1.08, "ωB97M-V": 1.19}], "agreement": {"margin": 0.03, "all methods but RPBE": {"on_each_member's_sign": {"agree": 7, "disagree": 0}, "on_each_pair's_order": {"agree": 20, "disagree": 0, "too_close_to_tell": 1}}, "all methods": {"on_each_member's_sign": {"agree": 7, "disagree": 0}, "on_each_pair's_order": {"agree": 16, "disagree": 0, "too_close_to_tell": 5}}, "HSE06-D3(BJ) against r²SCAN+rVV10": {"on_each_member's_sign": {"agree": 7, "disagree": 0}, "on_each_pair's_order": {"agree": 20, "disagree": 0, "too_close_to_tell": 1}, "mean_difference": -0.0514, "mean_absolute_difference_as_percent_of_the_mean_size": 7.7, "mean_absolute_difference_in_changes_between_members_as_percent_of_their_mean_size": 10.9}, "rev-vdW-DF2 against r²SCAN+rVV10": {"on_each_member's_sign": {"agree": 7, "disagree": 0}, "on_each_pair's_order": {"agree": 20, "disagree": 0, "too_close_to_tell": 1}, "mean_difference": -0.0386, "mean_absolute_difference_as_percent_of_the_mean_size": 6.7, "mean_absolute_difference_in_changes_between_members_as_percent_of_their_mean_size": 13.8}, "ωB97M-V against r²SCAN+rVV10": {"on_each_member's_sign": {"agree": 7, "disagree": 0}, "on_each_pair's_order": {"agree": 20, "disagree": 0, "too_close_to_tell": 1}, "mean_difference": -0.02, "mean_absolute_difference_as_percent_of_the_mean_size": 4.2, "mean_absolute_difference_in_changes_between_members_as_percent_of_their_mean_size": 8.7}, "RPBE against r²SCAN+rVV10": {"on_each_member's_sign": {"agree": 7, "disagree": 0}, "on_each_pair's_order": {"agree": 16, "disagree": 0, "too_close_to_tell": 5}, "mean_difference": -0.0143, "mean_absolute_difference_as_percent_of_the_mean_size": 14.2, "mean_absolute_difference_in_changes_between_members_as_percent_of_their_mean_size": 32.8}}}]}